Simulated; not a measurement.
{"formula": "MoNiB", "space_group": "P2_1/m", "property": "electric field gradients and quadrupole couplings", "method": {"name": "r²SCAN", "program": "our DFT code", "known_error": "In our tests on 74 crystals, 83 quadrupole couplings of various elements lay typically 10% from the measured ones, and within 25% four times in five, though small ones can be far off."}, "notes": ["The gradients are for atoms at rest. Vzz is the tensor's principal value of largest size. A coupling is the size of eQVzz/h, for the isotope's tabulated quadrupole moment Q (Stone, IAEA, INDC(NDS)-0833, 2021). A site's number counts its element's sites in the structure's order."], "caution": "Some of these results are doubtful; see the notes after them.", "structure": {"cell": {"a": 5.749, "b": 3.242, "c": 9.882, "beta": 90.23}, "sites": [["Mo", "2e", 0.0286, 0.25, 0.2118], ["Mo", "2e", 0.5299, 0.25, 0.1155], ["Mo", "2e", 0.6442, 0.25, 0.4223], ["Ni", "2e", 0.0075, 0.25, 0.5867], ["Ni", "2e", 0.1484, 0.25, 0.962], ["Ni", "2e", 0.6346, 0.25, 0.7003], ["B", "2e", 0.2302, 0.25, 0.4141], ["B", "2e", 0.2681, 0.25, 0.7483], ["B", "2e", 0.7683, 0.25, 0.911]], "relaxed_in": "r²SCAN", "starting_structure": "a calculated one from the Alexandria database"}, "values": {"sites": {"Mo1": {"Vzz_1e21_V_per_m2": -2.42, "asymmetry": 0.3, "isotope": "95Mo", "quadrupole_coupling_size_MHz": 1.29, "highest_NQR_line_MHz": 0.379}, "Mo2": {"Vzz_1e21_V_per_m2": -2.63, "asymmetry": 0.42, "isotope": "95Mo", "quadrupole_coupling_size_MHz": 1.4, "highest_NQR_line_MHz": 0.406}, "Mo3": {"Vzz_1e21_V_per_m2": -3.27, "asymmetry": 0.2, "isotope": "95Mo", "quadrupole_coupling_size_MHz": 1.74, "highest_NQR_line_MHz": 0.517}, "Ni1": {"Vzz_1e21_V_per_m2": 2.25, "asymmetry": 0.44, "isotope": "61Ni", "quadrupole_coupling_size_MHz": 8.82, "highest_NQR_line_MHz": 4.55}, "Ni2": {"Vzz_1e21_V_per_m2": 2.42, "asymmetry": 0.6, "isotope": "61Ni", "quadrupole_coupling_size_MHz": 9.48, "highest_NQR_line_MHz": 5.01}, "Ni3": {"Vzz_1e21_V_per_m2": 1.44, "asymmetry": 0.02, "isotope": "61Ni", "quadrupole_coupling_size_MHz": 5.64, "highest_NQR_line_MHz": 2.82}, "B1": {"Vzz_1e21_V_per_m2": 0.34, "asymmetry": 0.66, "Vzz_axis": "at 61° to its shortest bond (to Ni)", "isotope": "11B", "quadrupole_coupling_size_MHz": 0.336, "highest_NQR_line_MHz": 0.18}, "B2": {"Vzz_1e21_V_per_m2": -0.12, "asymmetry": 0.72, "Vzz_axis": "along b", "isotope": "11B", "quadrupole_coupling_size_MHz": 0.12, "highest_NQR_line_MHz": 0.065}, "B3": {"Vzz_1e21_V_per_m2": 0.46, "asymmetry": 0.48, "Vzz_axis": "at 52° to its shortest bond (to Ni)", "isotope": "11B", "quadrupole_coupling_size_MHz": 0.454, "highest_NQR_line_MHz": 0.236}}}, "ground_state": {"method": "r²SCAN", "program": "our DFT code", "energy_above_hull_meV_per_atom": 54, "magnetic_order": "none"}, "notes_on_the_results": {"notes": ["By Löwdin's projections, B1's p orbital along the axis of Vzz holds 0.93 electrons, and the two across it 0.96 each on average; B2's p orbital along the axis of Vzz holds 0.91 electrons, and the two across it 0.93 each on average; B3's p orbital along the axis of Vzz holds 0.92 electrons, and the two across it 0.94 each on average. These counts move charge from anions to cations, so they compare only between sites with like neighbours, and to about 0.03 electron. In our tests an imbalance of under 0.2 electron followed the gradient poorly.", "The gradient at Ni1, Ni2 and Ni3 is less sure than the known error says. In our repeats of gradients over 0.3 × 10²¹ V/m² that passed our other checks, our DFT code's and VASP's sizes differed by over a quarter at 17 of 48 sites of Ni and 12 of 44 of Ir, against 4% of all others.", "At Mo1, Mo2, Mo3, Ni1, Ni2 and Ni3, a coarser mesh of k-points may change the gradient by up to a quarter, or by 0.04 × 10²¹ V/m² where it is small.", "The remaining notes are on the crystal's structure and ground state.", "Another structure of this formula, one built by analogy with a form of MoCoB, in space group Pnma, lies 39 meV per atom below the crystal."]}, "run_times": {"this_property": ["Our DFT code, r²SCAN single point with electric field gradients, 2 runs (18 atoms): 14 s (480 k-points) and 24 s (1,040 k-points) on 16 vCPUs (AMD EPYC).", "Our DFT code, r²SCAN single point (18 atoms, 480 k-points): 36 s on 16 vCPUs (Intel Xeon).", "Together these used 20 vCPU-minutes."]}}